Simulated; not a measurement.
{"formula": "CaV2(PO4)3", "space_group": "C2", "property": "band gap", "method": {"name": "HSE06, without phonons or spin–orbit coupling", "program": "dft", "known_error": "In our tests on seven magnetic oxides of Ti or V, HSE06's gap was 0.9 to 2.2 eV wider than the measured one."}, "notes": ["Whether the gap is direct is judged in the zone of the magnetic cell, which is twice as large as the crystal's primitive cell and folds its bands.", "HSE06 can hold up moments and open a false gap in a compound that is really a metal, as many with one d electron or a mixed valence are.", "The remaining notes are on the crystal's structure and ground state.", "r²SCAN+U can choose the wrong magnetic order, or give one to a crystal that really has none.", "With a U, an order of the d orbitals can distort a crystal far more than it really does."], "structure": {"cell": {"a": 14.792, "b": 8.54, "c": 8.753, "beta": 124.6}, "sites": [["Ca", "4c", 0.249, 0, 0.2469], ["V", "4c", 0.1037, 0.0015, 0.8116], ["V", "4c", 0.1049, 0.5007, 0.3164], ["P", "2a", 0, 0.2118, 0], ["P", "2b", 0, 0.2881, 0.5], ["P", "4c", 0.1443, 0.6463, 0.9991], ["P", "4c", 0.1436, 0.8577, 0.5003], ["O", "4c", 0.0363, 0.9115, 0.3215], ["O", "4c", 0.0445, 0.5808, 0.8207], ["O", "4c", 0.0605, 0.1876, 0.6772], ["O", "4c", 0.0698, 0.3068, 0.1765], ["O", "4c", 0.0808, 0.1029, 0.9908], ["O", "4c", 0.0879, 0.3878, 0.5076], ["O", "4c", 0.1479, 0.619, 0.1728], ["O", "4c", 0.1502, 0.9043, 0.6757], ["O", "4c", 0.1531, 0.6793, 0.505], ["O", "4c", 0.1542, 0.8264, 0.9872], ["O", "4c", 0.2361, 0.9351, 0.4978], ["O", "4c", 0.2448, 0.5751, 0.011]], "relaxed_in": "r²SCAN+U (U = 1 eV on V)", "starting_structure": "a guess, made by putting other elements into another crystal's structure, and relaxing or resizing it with learned potentials"}, "values": {"band_gap_eV": 1.74, "gap_type": "indirect, but nearly direct", "least_direct_gap_eV": 1.76, "sizes_of_the_largest_moments_within_atomic_spheres_μB": {"V": 1.53}}, "ground_state": {"method": "r²SCAN+U", "program": "dft", "energy_above_hull_meV_per_atom": 1, "band_gap_eV": 0.45, "magnetic_order": "antiferromagnetic"}, "notes_on_the_results": {"notes": ["The remaining notes are on the crystal's structure and ground state.", "The crystal's structure is within 0.1 Å of space group R32.", "The crystal's relaxation began in space group R-3c with 36 atoms in the primitive cell, and didn't keep that symmetry."]}, "run_times": {"this_property": ["HSE06 single point with band energies (72 atoms, 4 k-points, bands at 4 k-points, spin-polarised): 3.0 min on 32 vCPUs (AMD EPYC)."]}}